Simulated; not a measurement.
{"formula": "RhIr2Zn5", "space_group": "I4/mmm", "property": "plasma frequency and Fermi velocity", "method": {"name": "r²SCAN", "program": "The DFT code and BoltzTraP2 26.3.1", "known_error": "In our tests on 28 metals, its plasma frequencies missed the measured ones by 13% in the median and were mostly too high, most of all in the magnets Fe and FeSn, at 1.7 and 2.6 times the measured."}, "notes": ["BoltzTraP2 interpolated the bands from 1183 irreducible k-points. The sums over the Fermi surface are at 300 K, without spin–orbit coupling. The plasma frequency is Drude's, unscreened. All electrons are taken to have one mean free path λ, which isn't calculated. Correlations that make electrons heavier are left out."], "structure": {"cell": {"a": 5.99, "c": 6.006}, "sites": [["Rh", "2a", 0, 0, 0], ["Ir", "4c", 0, 0.5, 0], ["Zn", "2b", 0, 0, 0.5], ["Zn", "8f", 0.25, 0.25, 0.25]], "relaxed_in": "r²SCAN", "starting_structure": "a calculated one from the Alexandria database"}, "values": {"plasma_frequency_eV": 4.73, "rms_fermi_velocity_1e5_m_per_s": 6.5, "resistivity_times_mean_free_path_1e-16_ohm_m2": 14.8, "lowest_plasma_frequency_eV": 3.85, "highest_plasma_frequency_eV": 5.12, "resistivity_times_mean_free_path_along_best_axis_1e-16_ohm_m2": 12.9, "resistivity_times_mean_free_path_along_worst_axis_1e-16_ohm_m2": 21.3}, "ground_state": {"method": "r²SCAN", "program": "dft", "energy_above_hull_meV_per_atom": 23, "magnetic_order": "none"}, "notes_on_the_results": {"notes": ["The plasma frequency is 5.12 eV in the ab plane and 3.85 along c, with a root mean square of 4.73. On their own k-mesh, these sums have 0.27 states per eV and atom at the Fermi level.", "The resistivity times λ is 12.9 × 10⁻¹⁶ Ω m² in the ab plane and 21.3 along c, with a harmonic mean of 14.8."]}, "run_times": {"this_property": ["r²SCAN single point with band energies, 2 runs (8 atoms, 8×8×8 k-mesh): 14 s (bands at 75 k-points) and 18 s (bands at 180 k-points) on 4 vCPUs (AMD EPYC).", "r²SCAN single point with band energies, 5 runs (8 atoms, 8×8×8 k-mesh): from 7 s (bands at 320 k-points) to 16 s (bands at 1,183 k-points) on 16 vCPUs (AMD EPYC), summing to 54 s.", "BoltzTraP2, band interpolation and Boltzmann transport, 4 runs (8 atoms, 4 bands): from 7 s (75 irreducible k-points) to 13 s (1,183 irreducible k-points) on 4 vCPUs (AMD EPYC), summing to 37 s.", "Together these used 19 vCPU-minutes."]}}